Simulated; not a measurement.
{"formula": "ZrO2", "space_group": "C2/m", "property": "orbital make-up of the electronic states", "method": {"name": "r²SCAN, with Löwdin's projections of the states", "program": "our DFT code", "known_error": "In our tests on 61 crystals, our DFT code and VASP agreed within 0.05 eV on a centre and 1 point on a share nine times in ten, but another choice of orbitals often changes a share by 10 to 60% of itself, and typically moves a centre by 0.1 eV, or by 0.3 for an early metal's d and 0.7 for a metal's p."}, "notes": ["Our DFT code projects the states on free atoms' orbitals, made orthogonal by Löwdin's method, and our own script averages over energy, so counts and shares are approximate.", "A shell's centre is the mean energy of the middle 80% of its filled states, over all its element's atoms, and its marks are the means around their 10% and 90% points. Its count includes its share of the bonds, so a formally empty shell has one too.", "What a shell has below the lowest energy that is counted, as in the 2s bands of N, O and F, is left out, so its count can be short.", "Energies are from the valence-band top, and states are counted down to −12 eV. A shell may have gaps between its marks, so its centre is a mean and needn't be a level. Weight in a distant band can pull a mark far out, and the centre too.", "The shares of the highest filled and the lowest empty state are means over any states that are degenerate with them. Those within 0.3 eV can differ, since a flatter band nearby can outweigh that state.", "The rest of the states lies in shells that aren't named, such as most elements' outer s, or in no orbital, as between the atoms. Most metals' empty p shells aren't projected on, so their neighbours' counts and shares take in part of that weight.", "The remaining notes are on the crystal's structure and ground state.", "The gap in r²SCAN is typically 20 to 30% too narrow, by our tests."], "values": {"filled_shells": {"Zr 4d": {"electrons_per_atom": 1.7, "centre_eV": -2.61, "lower_mark_eV": -3.7, "upper_mark_eV": -1.0}, "O 2p": {"electrons_per_atom": 4.9, "centre_eV": -1.71, "lower_mark_eV": -3.5, "upper_mark_eV": -0.3}}, "shares_within_0.3_eV_of_the_valence_band_top_percent": {"O 2p": 95, "Zr 4d": 3, "the rest": 2}, "shares_within_0.3_eV_of_the_conduction_band_bottom_percent": {"Zr 4d": 91, "O 2p": 7, "the rest": 2}, "shares_of_the_highest_filled_state_percent": {"O 2p": 96, "Zr 4d": 2, "the rest": 1}, "shares_of_the_lowest_empty_state_percent": {"Zr 4d": 92, "O 2p": 7, "the rest": 1}}, "structure": {"cell": {"a": 13.262, "b": 3.986, "c": 7.058, "beta": 107.15}, "sites": [["Zr", "4i", 0.101, 0, 0.2117], ["Zr", "4i", 0.1925, 0, 0.7875], ["O", "4i", 0.0589, 0, 0.8781], ["O", "4i", 0.1295, 0, 0.5044], ["O", "4i", 0.2604, 0, 0.146], ["O", "4i", 0.3559, 0, 0.7902]], "relaxed_in": "r²SCAN", "starting_structure": "a calculated one from the Alexandria database"}, "ground_state": {"method": "r²SCAN", "program": "our DFT code", "energy_above_hull_meV_per_atom": 91, "magnetic_order": "none"}, "notes_on_the_results": {"notes": ["The remaining notes are on the crystal's structure and ground state.", "The crystal lies 91 meV per atom above another structure of this formula, a measured one (COD 2300296) in space group P2_1/c."]}, "run_times": {"this_property": ["Our DFT code, r²SCAN single point with density of states (12 atoms, 196 k-points, 2,025-point k-mesh for the density of states): 20 s on 16 vCPUs (AMD EPYC)."]}}